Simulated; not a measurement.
{"formula": "VNi4Ru", "space_group": "Cmcm", "property": "plasma frequency and Fermi velocity", "method": {"name": "r²SCAN", "program": "The DFT code and BoltzTraP2 26.3.1", "known_error": "In our tests on 28 metals, its plasma frequencies missed the measured ones by 13% in the median and were mostly too high, most of all in the magnets Fe and FeSn, at 1.7 and 2.6 times the measured."}, "notes": ["BoltzTraP2 interpolated the bands from 1782 irreducible k-points. The sums over the Fermi surface are at 300 K, without spin–orbit coupling. The plasma frequency is Drude's, unscreened. All electrons are taken to have one mean free path λ, which isn't calculated. Correlations that make electrons heavier are left out."], "structure": {"cell": {"a": 4.856, "b": 13.905, "c": 4.008}, "sites": [["V", "4c", 0, 0.1238, 0.25], ["Ni", "8g", 0.2485, 0.4586, 0.25], ["Ni", "8g", 0.2501, 0.7921, 0.25], ["Ru", "4c", 0, 0.6259, 0.25]], "relaxed_in": "r²SCAN", "starting_structure": "a calculated one from the Alexandria database"}, "values": {"plasma_frequency_eV": 3.62, "rms_fermi_velocity_1e5_m_per_s": 3.14, "resistivity_times_mean_free_path_1e-16_ohm_m2": 12.3, "lowest_plasma_frequency_eV": 3.37, "highest_plasma_frequency_eV": 3.84, "resistivity_times_mean_free_path_along_best_axis_1e-16_ohm_m2": 10.9, "resistivity_times_mean_free_path_along_worst_axis_1e-16_ohm_m2": 14.5}, "ground_state": {"method": "r²SCAN", "program": "dft", "energy_above_hull_meV_per_atom": 63, "magnetic_order": "none"}, "notes_on_the_results": {"notes": ["The plasma frequency is 3.84 eV along a, 3.62 along c and 3.37 along b, with a root mean square of 3.62. On their own k-mesh, these sums have 0.57 states per eV and atom at the Fermi level.", "The resistivity times λ is 10.9 × 10⁻¹⁶ Ω m² along a, 12.0 along c and 14.5 along b, with a harmonic mean of 12.3."]}, "run_times": {"this_property": ["r²SCAN single point with band energies, 9 runs (12 atoms, 336 k-points): from 8 s (bands at 110 k-points) to 23 s (bands at 594 k-points) on 16 vCPUs (AMD EPYC), summing to 2.6 min.", "BoltzTraP2, band interpolation and Boltzmann transport, 4 runs (12 atoms, 13 bands): from 6 s (110 irreducible k-points) to 22 s (1,782 irreducible k-points) on 4 vCPUs (AMD EPYC), summing to 43 s.", "Together these used 45 vCPU-minutes."]}}